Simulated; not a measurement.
{"formula": "FrCe(SO4)2", "space_group": "P-3", "property": "magnetic ground state among collinear orders", "method": {"name": "r²SCAN+U (U = 1 eV on Ce)", "program": "dft", "known_error": "On oxides and halides of Ce and uranium we have tested it on only two measured magnets, which are too few to give its error."}, "notes": ["The moments are spins alone, and a site's is that within a sphere whose radius is about 0.4 of its atom's shortest bond.", "The values with spin–orbit coupling rest on a further run, with no atom moved and the spins started along c. All the others leave it out. A small change in Ce's spin doesn't show that the coupling matters little.", "Nearly all the compounds of Fr from which the hull is built are copies of like elements' compounds, so a missing competing phase is likelier than usual.", "The electrons with a U may settle in several states, and this is the lowest that a search found in this cell. The moment on Ce is the spin alone, without the orbital moment, which opposes the spin and is usually larger.", "In our tests on UO₂, CeO₂ and CeF₃, the gap in r²SCAN+U was about 1 to 3 eV too narrow (against the measured gaps in Chen and Kaltsoyannis, J. Phys. Chem. C 126, 11426, 2022; Lukens et al., Chemical Science, 2023; and Itoh et al., Journal of Luminescence, 2009)."], "caution": "Some of these results are doubtful; see the notes after them.", "values": {"magnetic_order": "ferromagnetic", "kind_of_order_is_decided_in_this_method": false, "net_moment_μB_per_formula_unit": 1.0, "magnetisation_T": 0.05, "site_moments_μB": {"Ce": 0.95}, "with_spin_orbit": {"sizes_of_spin_moments_μB": {"Ce": 0.94}, "net_spin_moment_μB_per_formula_unit": 0.99}, "without_it_on_the_same_k_points": {"sizes_of_spin_moments_μB": {"Ce": 0.95}, "net_spin_moment_μB_per_formula_unit": 1.0}}, "structure": {"cell": {"a": 5.449, "c": 9.037}, "sites": [["Fr", "1a", 0, 0, 0], ["Ce", "1b", 0, 0, 0.5], ["S", "2d", "1/3", "2/3", 0.2801], ["O", "2d", "1/3", "2/3", 0.1197], ["O", "6g", 0.1129, 0.3865, 0.3388]], "relaxed_in": "r²SCAN+U (U = 1 eV on Ce)", "starting_structure": "a guess, made by putting other elements into another crystal's structure, with its cell estimated from like compounds, by learned potentials and a fit to DFT's volumes"}, "ground_state": {"method": "r²SCAN+U", "program": "dft", "energy_above_hull_meV_per_atom": 0}, "notes_on_the_results": {"notes": ["The lowest orders that were compared lie within 1 meV per magnetic atom of each other, so in this method the crystal would order only below about 10 K, if at all, unless other pairs of spins couple more strongly.", "The magnetic order is undecided, since the lowest states are too close to rank with confidence. One of them has opposed spins and no net moment, and the values are for another.", "This is the lowest state found from five collinear starts. With the full k-points, and relaxed only where that promised a gain, the best other state, in which the share of Ce–Ce pairs that are opposed is 2/3 at 5.45 Å and all at 9.04 Å, lies within 0.1 meV per Ce of it."]}}